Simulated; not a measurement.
{"formula": "MgPd2Au", "space_group": "P4/mmm", "property": "relaxed structure and formation energy", "method": {"name": "r²SCAN", "program": "dft", "known_error": "On alloys and other crystals with few anions or none in our tests, it missed measured formation enthalpies by 0.05 eV per atom and volumes by 1.5% on average. Its competing phases and elements may have used any of our builds. Put on one zero, their energies agreed within 0.13 meV per atom in nine of ten, but about one magnetic run in fifty ended in another state."}, "notes": ["The values with spin–orbit coupling rest on a further run, with no atom moved. All the others leave it out.", "The hull is built from a list of measured and predicted phases of these elements, in the same method. Most of those were relaxed by a learned potential and then loosely by DFT, which in a few left the potential's cell as it was.", "In our tests the cohesive energies of 22 transition metals missed by 0.4 eV per atom on average, and a compound carries its elements' errors in proportion.", "The states at the Fermi level are averaged over about 0.1 eV.", "The formation energy is relative to hcp Mg, fcc Pd (ferromagnetic in r²SCAN, unlike the real metal; the moments lower that metal by about 10 meV per Pd atom) and fcc Au."], "structure": {"cell": {"a": 4.065, "c": 3.829}, "sites": [["Mg", "1a", 0, 0, 0], ["Pd", "2e", 0, 0.5, 0.5], ["Au", "1c", 0.5, 0.5, 0]], "relaxed_in": "r²SCAN", "before_relaxation": {"source": "a calculated one from the Open Quantum Materials Database", "space_group": "Cmmm", "cell": {"a": 5.939, "b": 6.935, "c": 3.16}, "sites": [["Mg", "2a", 0, 0, 0], ["Pd", "4f", 0.25, 0.25, 0.5], ["Au", "2b", 0.5, 0, 0]]}}, "values": {"formation_energy_eV_per_atom": -0.541, "energy_above_hull_meV_per_atom": 0, "cohesive_energy_eV_per_atom": 3.87, "band_gap_eV": 0.0, "states_at_fermi_level_per_eV_per_atom": 0.43, "unenhanced_sommerfeld_coefficient_mJ_per_K2_per_mol_of_atoms": 1.01, "density_g_per_cm3": 11.39, "volume_Å3_per_atom": 15.82, "magnetic_order": "none", "formation_energy_with_spin_orbit_eV_per_atom": -0.546, "band_gap_with_spin_orbit_eV": 0.0, "states_at_fermi_level_with_spin_orbit_per_eV_per_atom": 0.46, "dimensions_of_bonding": 3, "is_polar": false, "nearest_neighbours_Å": {"Mg–Pd": 2.79, "Pd–Au": 2.79}, "neighbours": {"Mg": "8 Pd at 2.79 Å and 4 Au at 2.87 Å [cuboctahedron]", "Pd": "4 Mg at 2.79 Å, 4 Au at 2.79 Å and 4 Pd at 2.87 Å [cuboctahedron]", "Au": "8 Pd at 2.79 Å and 4 Mg at 2.87 Å [cuboctahedron]"}, "shortest_distances_of_other_pairs_Å": {"Mg–Mg": 3.83, "Au–Au": 3.83}, "lowest_mixture_of_other_formulas": [{"formula": "Mg2Pd3Au3", "space_group": "Pmmm", "share_of_atoms": 0.667, "formation_energy_eV_per_atom": -0.554, "structure_is_from": "OQMD"}, {"formula": "MgPd3", "space_group": "I4/mmm", "share_of_atoms": 0.333, "formation_energy_eV_per_atom": -0.471, "structure_is_from": "the Materials Project"}], "energy_above_that_mixture_meV_per_atom": -15}, "notes_on_the_results": {"notes": ["DFT reaches this structure both by itself and after a learned potential has taken the relaxation's first steps. No distortion of lower symmetry was looked for, except any that an order of spins or orbitals brings, so the crystal may be unstable against one.", "The crystal's relaxation began in space group Cmmm with 4 atoms in the primitive cell, and ended within 0.03 Å of the higher symmetry of space group P4/mmm.", "Another structure of this formula, one from the Materials Project in space group Fm-3m, lies 40 meV per atom above the crystal.", "The relaxed crystal is itself among the listed phases, one from OQMD.", "No lower state came from starting with parallel spins."]}, "run_times": {"relaxation_and_ground_state": ["The learned potential PET-MAD, first guess at the structure, which DFT may not use (4 atoms): 9 s on 4 vCPUs (AMD EPYC).", "r²SCAN single point, 5 runs (4 atoms): from 6 s to 11 s (both of those: 128 k-points, spin-polarised) on 4 vCPUs, summing to 39 s.", "r²SCAN relaxation, 4 runs (4 atoms): from 7 s (216 k-points, 5 steps) to 46 s (576 k-points, 14 steps) on 4 vCPUs, summing to 93 s.", "r²SCAN relaxation (4 atoms, 3,072 k-points, 5 steps): 8 s on 16 vCPUs (AMD EPYC).", "r²SCAN single point with band energies (4 atoms, 686 k-points, bands at 307 k-points): 14 s on 4 vCPUs (Intel Xeon).", "r²SCAN single point with density of states (4 atoms, 2,304 k-points): 19 s on 4 vCPUs (Intel Xeon).", "r²SCAN+SOC single point with density of states (4 atoms, 2,304 k-points): 10 s on 16 vCPUs (AMD EPYC).", "Together these used 16 vCPU-minutes."]}}